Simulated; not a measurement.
{"formula": "YIrAl2", "space_group": "Cmcm", "property": "Bader charges", "method": {"name": "r²SCAN, with Bader's analysis of the density", "program": "our DFT code", "known_error": "In our tests on over 100 crystals, our DFT code's and VASP's mean charges of an element differed by 0.01 e in the median, and by about 0.3 e at most, in perchlorates, where our DFT code's match a calculation with all the electrons."}, "notes": ["A Bader charge is not an oxidation state: in a salt it's usually smaller, and in an alloy it also counts how the atoms share the space.", "Our own script averages the atoms' charges, and gives any maximum of the density on a bond between two like atoms of a non-metal or metalloid to those atoms.", "Electrons between the atoms, as in an electride, count as an atom's unless the density has a maximum there.", "The values leave out spin–orbit coupling."], "structure": {"cell": {"a": 4.161, "b": 10.281, "c": 7.129}, "sites": [["Y", "4c", 0, 0.0642, 0.25], ["Ir", "4c", 0, 0.7852, 0.25], ["Al", "8f", 0, 0.3411, 0.0559]], "relaxed_in": "r²SCAN", "starting_structure": "a calculated one from the Open Quantum Materials Database"}, "values": {"mean_charges_e": {"Y": 1.7, "Ir": -4.29, "Al": 1.29}, "mean_basin_volumes_Å3": {"Y": 15.8, "Ir": 37.2, "Al": 11.6}}, "ground_state": {"method": "r²SCAN", "program": "our DFT code", "energy_above_hull_meV_per_atom": 38, "magnetic_order": "none"}, "run_times": {"this_property": ["Our DFT code, r²SCAN single point with Bader charges (8 atoms, 576 k-points): 26 s on 4 vCPUs (AMD EPYC)."]}}